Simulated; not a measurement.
{"formula": "LiTlTcCl6", "space_group": "P-31c", "property": "Bader charges", "method": {"name": "r²SCAN+rVV10, with Bader's analysis of the density", "program": "our DFT code", "known_error": "In our tests on over 100 crystals, our DFT code's and VASP's mean charges of an element differed by 0.01 e in the median, and by about 0.3 e at most, in perchlorates, where our DFT code's match a calculation with all the electrons."}, "notes": ["A Bader charge is not an oxidation state: in a salt it's usually smaller, and in an alloy it also counts how the atoms share the space.", "Our own script averages the atoms' charges, and gives any maximum of the density on a bond between two like atoms of a non-metal or metalloid to those atoms.", "The values leave out spin–orbit coupling.", "The remaining notes are on the crystal's structure and ground state.", "Without a U, the gap in r²SCAN+rVV10 of a compound with moments on an open d shell can be several times too narrow.", "r²SCAN+rVV10 can choose the wrong magnetic order, or give one to a crystal that really has none."], "structure": {"cell": {"a": 6.356, "c": 13.76}, "sites": [["Li", "2c", "1/3", "2/3", 0.25], ["Tl", "2b", 0, 0, 0], ["Tc", "2d", "2/3", "1/3", 0.25], ["Cl", "12i", 0.0194, 0.3761, 0.6505]], "relaxed_in": "r²SCAN+rVV10", "starting_structure": "a calculated one from the Alexandria database"}, "values": {"mean_charges_e": {"Li": 0.91, "Tl": 0.81, "Tc": 1.73, "Cl": -0.57}, "mean_basin_volumes_Å3": {"Li": 3.5, "Tl": 32.4, "Tc": 12.4, "Cl": 30.6}}, "ground_state": {"method": "r²SCAN+rVV10", "program": "our DFT code", "energy_above_hull_meV_per_atom": 57, "magnetic_order": "antiferromagnetic"}, "notes_on_the_results": {"notes": ["The basins leave out 4% of the cell, where the density is under 0.001 electrons per bohr³."]}, "run_times": {"this_property": ["Our DFT code, r²SCAN+rVV10 single point with Bader charges (36 atoms, 54 k-points, spin-polarised): 2.1 min on 16 vCPUs (Intel Xeon)."]}}